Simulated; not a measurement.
{"property": "capture of carriers at a defect's level", "host": "zinc-blende GaAs", "formula": "GaAs", "space_group": "F-43m", "defect": "Ga on a site of As next to a vacancy of As", "symbol": "Ga_As–v_As", "level": "(0/-1)", "series": ["Capture at the levels of Ga_As–v_As in zinc-blende GaAs", "Capture at the (0/-1) level of Ga_As in zinc-blende GaAs, alone and with a neighbouring defect", "Capture at the (0/-1) level of v_As in zinc-blende GaAs, alone and with a neighbouring defect"], "method": "Every value is calculated by DFT, and not measured, in our plane-wave PAW DFT code. Each is under its method's name: the screened hybrid HSE06; DD-r²SCAN, which is r²SCAN with a share of 1/ε∞ = 0.086 of unscreened exact exchange; the middle-range hybrid HISS; or plain r²SCAN, whose gap is too narrow. The cell has 216 sites, on r²SCAN's lattice, with one mean-value k-point and smooth cutoffs centred on 300 eV (HSE06 and HISS) and 360 eV (DD-r²SCAN and r²SCAN). The defect's runs and the band edges take large frozen cores for As. Each charge's start came from a search of many sites, shapes and spins in r²SCAN and HSE06, on an earlier build. HSE06 relaxed those starts. To find two states that a downhill path joins, one charge's structure is then given the other charge and relaxed. Each method relaxed both states at those spins, and followed each along the line through the minima, with closed shells kept unpolarised. Lower electronic states were searched for at both minima's structures, and not at the other points. The points take a looser SCF tolerance than the default, which moved a test's energy by under 0.2 meV. Where the carrier leaves its orbital on the defect, the difference of the two curves is extended as a straight line. Levels have Kumagai and Oba's correction (Phys. Rev. B 89, 195205), and count from that method's own band edges. The ions beyond the cell are added, as a second vibration that a point charge displaces, to the relaxation energies, Huang–Rhys factors, light, barriers and cross-sections. Cross-sections follow Alkauskas, Yan and Van de Walle (Phys. Rev. B 90, 075202), on each method's anharmonic curves. All take HSE06's electron–phonon coupling with the bands within 26 meV of the edge, uncorrected for the cell's charge, and a point charge's Sommerfeld factor at HSE06's harmonic mean mass. That analysis is by our own code. There is no spin–orbit coupling, dispersion term, vibrational entropy or narrowing of the gap by vibrations.", "lab_check": {"result": "This kind missed most of the marks that were set before it was compared with measurements. Only its levels passed. The figures are HSE06's, mostly for Si, Ge and GaN, and no gate oxide or silicon nitride was checked.", "levels": "Passed in HSE06 and DD-r²SCAN, and missed in the other two. 55 of 57 were found, and missed by 0.13 eV on average (10% of the gap), and by up to 0.67. DD-r²SCAN's missed by 0.13, HISS's by 0.18 and r²SCAN's by 0.28. Differences within a host missed by 0.14 eV, which is 90% of their mean size, though those over 0.2 eV had the right sign in 93% of pairs. The only three in oxides (Ga₂O₃ and ZnO) were all about 0.4 eV too shallow (34 to 71% of their depth). HSE06's gaps of GaN and AlN are 8% too narrow, and the other hybrids' 5 to 16% too wide. Oxides' gaps may be further off.", "relaxation_energies": "Missed. 20 were too large by 0.17 eV on average (53% of the measured mean), as an offset and not a factor, and the other hybrids' were larger still. In GaN about 0.07 eV of that comes from how the measured ones are defined. Changes within a host were good to 28%, and those over 0.1 eV had the right sign in 96% of pairs. Ten phonon energies were 37% too low, largely as they leave out the ions beyond the cell.", "light": "Missed. All 16 energies were too low, by 0.45 eV on average (17%; DD-r²SCAN's missed by 12% and HISS's by 11%) and by up to 1.3 in ZnO, though changes over 0.2 eV within a host all had the right sign. Ten widths in GaN were within 11% on average, but their order was unreliable.", "cross_sections": "Missed badly. 30 of 44 got a value. The 16 that release under three times their relaxation energy were off by a median factor of 10, and by up to 10⁵. The other 14 were off by a median factor of about 6,000, and by up to 10¹⁰ or more, nearly all too low, as were all 7 at attractive centres.", "barriers": "Missed. The cross-sections' own had a value for only 11, which missed by 0.02 eV on average, or as much as their size. Of the 16 classical barriers on the curves, 8 were under 0.1 eV, and the rest were 0.12 to 2.3 eV. So a high barrier or a small cross-section here doesn't show that the real capture is slow."}, "known_error": "A random sample, of 69 levels of 25 defects, was repeated in HSE06 in a cell about twice as large, at one k-point. In gaps over 2 eV the levels moved by 0.3% of the gap on average, the relaxation energies by 1.5% of their mean and the barriers by 5% of theirs. In narrower gaps those were 1.3%, 7% and 27%, the last mostly in a few cases. Cross-sections typically moved under twofold, but at worst by over 10⁵ (in Ge). By the later, fuller set of those repeats, about one in nine distances between the minima, and one in seven Huang–Rhys factors, moved by 10% or more. Searching 26 crossings in all coordinates changed their barriers by about 20% of their mean, and lowered 5 by over 0.1 eV. In a small cell, VASP's HSE06 repeated 172 sums of the two relaxation energies to 0.3% of their mean in the wider gaps, and to 0.5% in the narrower. In one more it ended in another electronic state, and was 55% higher. A barrier that rests on an extended curve is rough. Searching 61 defects again, with three times the random moves, found a lower state at 7 of their 183 stable charges (4%).", "definitions": "Q is the mass-weighted distance along the straight line from the higher charge's minimum (x = 0) to the lower's (x = 1). A charge's relaxation energy is its energy at the other's structure above its own minimum. Its phonon energy is from the cell's curvature along Q about that minimum, and its Huang–Rhys factor counts the phonons in its relaxation. A barrier on the curves is the least classical energy at which the two states meet, with the carrier at its band's edge. Tunnelling or a crossing off the line can make a real activation energy far lower, and a repulsive centre's field adds to it. Marcus's is (released − λ)²/4λ, for the mean relaxation energy λ, where the two are within twofold. A capture is inverted if it releases more than the final charge's relaxation energy. Light's energies are vertical ones, between the level and that band's edge. They're given where they lie in the gap and both charges keep the carrier on the defect, and don't show that it glows. A width is at half height, for a Gaussian. It takes one vibration along the line for all those in the cell, and so is narrower than they would give wherever soft and stiff ones both take part. A cross-section is for direct capture by many phonons alone, into one final structure, and is the coefficient over √(3kT/m), with the density-of-states mass. It leaves out capture through excited or hydrogen-like states, other vibrations, Auger capture and light, so a real one can be far larger. The carrier is taken to be in its band, though many oxides trap holes by themselves. A host's atom between the sites, with an empty site beside it, has sometimes just swung aside by about 1 Å, with its bonds whole. A small v is a vacancy.", "notes_with_values_in_HSE06_unless_they_name_another_method": ["Some of these results are doubtful; see the notes after them."], "band_gap_eV": {"HSE06": 1.35, "DD-r²SCAN": 1.35, "HISS": 1.72, "r²SCAN": 0.96}, "level_above_valence_band_eV": {"HSE06": 0.59, "DD-r²SCAN": 0.57, "HISS": 0.69, "r²SCAN": 0.39}, "distance_between_the_minima_u½Å": {"HSE06": 3.21, "DD-r²SCAN": 3.11, "HISS": 3.72, "r²SCAN": 2.92}, "longest_move_of_an_atom_Å": {"HSE06": 0.16, "DD-r²SCAN": 0.18, "HISS": 0.26, "r²SCAN": 0.16}, "part_of_each_relaxation_energy_from_ions_beyond_the_cell_eV": 0.01, "states": [{"charge": 0, "net_spin_μB": 1, "structure_in_HSE06": "One Ga lies 0.43 Å from a 4-fold site of As, with 4 Ga at 2.41 to 2.59 Å. A 4-fold site of As is empty, 3.58 Å from the Ga. Of the host's other atoms, these have drawn together: Ga–Ga from 4.01 to 2.81 Å.", "relaxation_energy_eV": {"HSE06": 0.21, "DD-r²SCAN": 0.19, "HISS": 0.26, "r²SCAN": 0.16}, "phonon_energy_meV": {"HSE06": 13, "DD-r²SCAN": 13, "HISS": 12, "r²SCAN": 12}, "Huang_Rhys_factor": {"HSE06": 16.0, "DD-r²SCAN": 14.0, "HISS": 20.0, "r²SCAN": 12.0}}, {"charge": -1, "net_spin_μB": 0, "structure_in_HSE06": "One Ga lies 0.32 Å from a 4-fold site of As, with 4 Ga at 2.39 to 2.49 Å. A 4-fold site of As is empty, 3.68 Å from the Ga. Of the host's other atoms, these have drawn together: Ga–Ga from 4.01 to 2.88 Å.", "relaxation_energy_eV": {"HSE06": 0.22, "DD-r²SCAN": 0.21, "HISS": 0.28, "r²SCAN": 0.18}, "phonon_energy_meV": {"HSE06": 13, "DD-r²SCAN": 13, "HISS": 13, "r²SCAN": 13}, "Huang_Rhys_factor": {"HSE06": 16.0, "DD-r²SCAN": 15.0, "HISS": 21.0, "r²SCAN": 13.0}}], "electron_capture": {"reaction": "Ga_As–v_As(0) + e⁻ → Ga_As–v_As(-1)", "centre": "neutral", "energy_released_eV": {"HSE06": 0.76, "DD-r²SCAN": 0.78, "HISS": 1.02, "r²SCAN": 0.57}, "barrier_on_the_curves_eV": {"HSE06": 0.36, "DD-r²SCAN": 0.42, "HISS": 0.67, "r²SCAN": 0.21}, "Marcus's_barrier_eV": {"HSE06": 0.35, "DD-r²SCAN": 0.41, "HISS": 0.53, "r²SCAN": 0.23}, "emitted_light_eV": {"HSE06": 0.54, "DD-r²SCAN": 0.57, "HISS": 0.75, "r²SCAN": 0.39}, "its_width_at_0_K_eV": {"HSE06": 0.13, "DD-r²SCAN": 0.13, "HISS": 0.14, "r²SCAN": 0.12}, "absorbed_light_that_frees_the_carrier_eV": {"HSE06": 0.97, "DD-r²SCAN": 0.97, "HISS": 1.28, "r²SCAN": 0.72}, "doubts_on_the_cross_section": "In HSE06 the capture releases over three times its relaxation energy, where one vibration gives far too little, and other routes usually take over.", "direct_multiphonon_cross_section_at_300_K_cm²": {"HSE06": 1.3e-21, "DD-r²SCAN": 2.1e-22, "HISS": "under 1e-24", "r²SCAN": 1e-19}, "in_HSE06": {"coupling_eV_per_u½Å": 0.0011, "coupling_taken_at": "Ga_As–v_As(-1)", "Sommerfeld_factor_at_300_K": 1.0, "coefficient_at_300_K_cm³_per_s": 5.9e-14, "cross_section_cm²": {"150 K": 2.4e-24, "450 K": 2.8e-20}, "its_activation_energy_near_300_K_eV": 0.22}}, "hole_capture": {"reaction": "Ga_As–v_As(-1) + h⁺ → Ga_As–v_As(0)", "centre": "attractive", "energy_released_eV": {"HSE06": 0.59, "DD-r²SCAN": 0.57, "HISS": 0.69, "r²SCAN": 0.39}, "barrier_rests_on_an_extended_curve_in": "HSE06, DD-r²SCAN, HISS and r²SCAN", "barrier_on_the_curves_eV": {"HSE06": 0.21, "DD-r²SCAN": 0.22, "HISS": 0.22, "r²SCAN": 0.11}, "Marcus's_barrier_eV": {"HSE06": 0.16, "DD-r²SCAN": 0.17, "HISS": 0.17, "r²SCAN": 0.07}, "emitted_light_eV": {"HSE06": 0.38, "DD-r²SCAN": 0.38, "HISS": 0.43, "r²SCAN": 0.23}, "its_width_at_0_K_eV": {"HSE06": 0.12, "DD-r²SCAN": 0.12, "HISS": 0.13, "r²SCAN": 0.1}, "absorbed_light_that_frees_the_carrier_eV": {"HSE06": 0.81, "DD-r²SCAN": 0.78, "HISS": 0.97, "r²SCAN": 0.57}, "doubts_on_the_cross_section": "An attractive centre often captures much faster through its hydrogen-like states.", "direct_multiphonon_cross_section_at_300_K_cm²": {"HSE06": 2.6e-16, "DD-r²SCAN": 1.7e-16, "HISS": 1.7e-16, "r²SCAN": 6.1e-15}, "its_range_among_the_hybrids_in_decades": 0.2, "in_HSE06": {"coupling_eV_per_u½Å": 0.013, "coupling_taken_at": "Ga_As–v_As(0)", "Sommerfeld_factor_at_300_K": 4.5, "coefficient_at_300_K_cm³_per_s": 4e-09, "cross_section_cm²": {"150 K": 8.6e-18, "450 K": 1.2e-15}, "its_activation_energy_near_300_K_eV": 0.12}}, "agreement_between_methods": {"the_level_lies": {"in the gap's lower half": "HSE06, DD-r²SCAN, HISS and r²SCAN"}, "the_lower_barrier_on_the_curves_is": {"the hole's": "HSE06, DD-r²SCAN, HISS and r²SCAN"}, "the_electron's_capture_is": {"inverted": "HSE06, DD-r²SCAN, HISS and r²SCAN"}, "the_hole's_capture_is": {"inverted": "HSE06, DD-r²SCAN, HISS and r²SCAN"}, "range_of_λ_among_the_hybrids_as_percent_of_its_mean": 29}, "atoms_in_HSE06": {"orbital_that_takes_the_carrier": "By Löwdin's projections at x = 0.5 and one k-point, which can make like atoms differ, it has 21% on Ga1 (mostly p), 12% on Ga6 (mostly p), 12% on Ga5 (mostly p) and 5% on As2 (mostly p), and 11% on the half of the atoms that is furthest from the defect.", "bonds_and_near_distances_that_change_most_Å_from_0_to_-1": ["Ga6–Ga1 2.591 → 2.453", "Ga2–Ga7 3.856 → 3.974", "Ga5–Ga1 2.478 → 2.386", "Ga2–Ga3 2.807 → 2.881", "Ga8–Ga3 4.163 → 4.097", "Ga6–As4 2.492 → 2.548", "Ga5–As3 2.431 → 2.475", "Ga2–Ga8 3.972 → 4.015", "As1–Ga3 2.627 → 2.663"], "shortest_distances_between_a_vacancy's_neighbours_Å": ["Ga–Ga 2.81 → 2.88 (4.01 in the perfect crystal)", "Ga–Ga 3.86 → 3.97 (4.01 in the perfect crystal)", "Ga–Ga 3.97 → 4.02 (4.01 in the perfect crystal)", "Ga–Ga 4.08 → 4.05 (4.01 in the perfect crystal)", "Ga–Ga 4.16 → 4.10 (4.01 in the perfect crystal)", "Ga–Ga 4.71 → 4.70 (4.01 in the perfect crystal)"], "columns": "atom | place at x = 0, in Å from the defect's middle | move to x = 1, in Å | moments at x = 0 and 1, in μB | Bader charges likewise", "nearest_atoms": ["Ga1 | 1.28 0.01 -1.25 | 0.04 0.00 -0.10 | 0.22 0.00 | 0.01 0.04", "Ga2 | -0.35 1.17 0.28 | 0.13 0.04 -0.08 | 0.02 0.00 | 0.29 0.30", "Ga3 | -2.32 1.36 2.28 | 0.06 -0.03 -0.05 | -0.01 0.00 | 0.50 0.45", "Ga4 | 2.98 -1.31 -0.17 | -0.05 -0.03 -0.05 | 0.03 0.00 | 0.53 0.52", "Ga5 | 0.15 -1.28 -3.04 | 0.03 -0.07 0.10 | 0.12 0.00 | 0.57 0.52", "Ga6 | 2.81 1.30 -2.90 | -0.03 0.07 0.11 | 0.13 0.00 | 0.58 0.53", "Ga7 | -2.90 -1.64 -0.42 | 0.00 -0.02 -0.01 | 0.01 0.00 | 0.74 0.73", "Ga8 | 0.43 -1.70 2.92 | -0.01 0.01 -0.01 | 0.00 0.00 | 0.75 0.75", "As1 | -3.92 0.07 3.90 | 0.01 0.01 -0.01 | 0.00 0.00 | -0.78 -0.78", "As2 | 4.33 2.77 -1.57 | 0.04 0.06 -0.01 | 0.06 0.00 | -0.79 -0.82", "As3 | -1.33 0.01 -4.46 | 0.04 -0.05 0.04 | 0.01 0.00 | -0.81 -0.82", "As4 | 4.34 -0.01 -4.37 | -0.04 0.04 0.04 | 0.01 0.00 | -0.80 -0.80"]}, "curves_in_HSE06": {"columns": "x | Q in u½Å | the cell's energy in eV above its own minimum, of Ga_As–v_As(0) | of Ga_As–v_As(-1). Brackets mark a point that the curve leaves out, as one charge's electrons are changing their state there or before it, and a dash one that wasn't obtained.", "points": ["-3.93 | -12.62 | 2.503 | –", "-2.75 | -8.83 | 1.366 | (2.402)", "-1.76 | -5.66 | 0.589 | 1.435", "-0.85 | -2.72 | 0.140 | 0.683", "0.00 | 0.00 | 0.000 | 0.208", "0.25 | 0.80 | 0.012 | 0.118", "0.50 | 1.61 | 0.049 | 0.053", "0.75 | 2.41 | 0.108 | 0.013", "1.00 | 3.21 | 0.191 | 0.000", "1.81 | 5.82 | (0.572) | 0.143", "2.66 | 8.54 | – | 0.600", "3.53 | 11.35 | – | 1.390", "4.49 | 14.42 | – | 2.575"]}, "host_crystal": {"primitive_cell_Å": ["2.8340 -2.8341 0.0000", "-2.8340 0.0000 -2.8340", "2.8340 2.8341 0.0000"], "supercell_matrix": [[3, 6, 3], [3, 0, 3], [3, 0, -3]], "nearest_image_Å": 17, "means_over_directions_in_r²SCAN": {"optical_permittivity": 11.67, "static_permittivity": 13.6, "mean_longitudinal_optical_phonon_meV": 36}, "masses_of_one_band_and_valley_in_HSE06": {"electron": {"density_of_states": 0.061, "harmonic_mean": 0.061}, "hole": {"density_of_states": 0.58, "harmonic_mean": 0.13}}}, "notes_on_the_results": {"notes_with_values_in_HSE06_unless_they_name_another_method": ["This Ga_As–v_As(-1) lies 0.03 eV above the lowest that was found at that charge, though at one k-point that may only reflect how it's turned. The level between the two charges' lowest states is at 0.56 eV from the valence band's edge.", "In this host bonds that should be equal can come out slightly unequal. "]}, "run_times": ["HSE06 relaxation and search for lower electronic states in our DFT code, 3 runs (215 atoms): 24 to 36 s each on one H100.", "HSE06 in our DFT code: both charges' relaxations, the points of both curves, and the searches for lower electronic states (215 atoms): 235 s on one H100.", "HSE06 relaxation of the perfect supercell, and band edges in the primitive cell, in our DFT code (216 atoms): 13 s on one H200.", "HSE06 electron–phonon couplings with the band edges in our DFT code (215 atoms): 173 s on one H100.", "DD-r²SCAN in our DFT code: both charges' relaxations, the points of both curves, and the searches for lower electronic states (215 atoms): 304 s on one H100.", "DD-r²SCAN relaxation of the perfect supercell, and band edges in the primitive cell, in our DFT code (216 atoms): 17 s on one H100.", "HISS in our DFT code: both charges' relaxations, the points of both curves, and the searches for lower electronic states (215 atoms): 262 s on one H100.", "HISS relaxation of the perfect supercell, and band edges in the primitive cell, in our DFT code (216 atoms): 24 s on one H100.", "r²SCAN in our DFT code: both charges' relaxations, the points of both curves, and the searches for lower electronic states (215 atoms): 1,850 s on 32 vCPUs (Intel Xeon 6975P-C).", "r²SCAN relaxation of the perfect supercell, and band edges in the primitive cell, in our DFT code (216 atoms): 34 s on 32 vCPUs (AMD EPYC)."]}